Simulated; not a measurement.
{"film": "amorphous InGaZnO₄ (cooled at 3 K/ps)", "defect": "none", "method": "Plane-wave PAW DFT in VASP 6.6.1, with the potentials In_d, Ga_d_GW, Zn, O and H, at 450 eV, in a periodic amorphous cell of about 72 metal atoms, made self-consistent at the one k-point (¼, ¼, ¼). Each run begins with a rough one in PBEsol, which in a charged cell gives a BRMIX warning, as it starts from neutral atoms. Every run is a single point at a structure that r²SCAN relaxed in our DFT code, in a cell that a learned potential had quenched. r²SCAN and LAK are meta-GGAs, and HSE06 is a screened hybrid. A shift is a core electron's binding energy, as XPS sees it, less its element's mean in the perfect cell. An initial-state shift has no hole, and is that of the depth of r²SCAN's 1s level, for the metals too. A shift with the hole comes from the cost in total energy of taking an electron from one atom's O 1s, In 3d, Ga 2p or Zn 2p shell and out of the cell, while the valence electrons relax, without spin, and the atoms and the other core electrons are held. That cost less the 1s level's depth is set against its mean over eight O, or two atoms of that metal, drawn at random from the perfect cell, and the difference is added to the initial-state shift. So a cell's drawn atoms of one element have the same mean shift in every method, and the methods' agreement on the metals is partly by construction. The crystals were relaxed in r²SCAN in VASP, and then run likewise. In, Ga and Zn count as bonded to O within 2.65, 2.35 and 2.5 Å, and to H within 2.45, 2.2 and 2.25, and H to O within 1.3.", "film's_making": "The film is modelled by 8 cubic, periodic and stoichiometric cells of 168 atoms, with no surface and no hydrogen of their own. A learned potential cooled each from a melt, at 3 K/ps from 1,900 to 700 K, at no pressure. r²SCAN relaxed the cells to zero pressure, though a cube keeps a shear stress of about 1 GPa, and aged them: it put a vacancy (neutral, and +2) or a proton at each O, or a hydride beside each metal atom, relaxed, undid that and relaxed again, and kept any form that was over 0.04 eV lower with no O–O or metal–metal bond. A wider search can still find lower ones. A sputtered or ALD film isn't made so, and its structure may differ.", "known_errors": "An initial-state shift can have the wrong sign beside a defect: in our first 450 or so defects, r²SCAN's hole added 0.4 to 1.0 eV at a hydroxyl, and took 0.3 to 1.0 eV from a metal with trapped electrons, 0.2 ± 0.1 from a hydride's metal and 0.1 ± 0.2 from an O beside a vacancy. Beside a charged defect that was alone, with no free carriers, the shifts would be roughly 0.2 eV higher for each positive charge and lower for each negative one, which can be 100% of them, and that isn't added. The few drawn atoms leave the zero of the shifts with a hole unsure by about 0.04 eV, or 8% of a shift of 0.5 eV. In five defects' cells, a cutoff of 600 eV or four k-points moved r²SCAN's shifts by at most 0.01 eV, or 2% of their mean size. Between gases, such shifts were within about 5% of those of PySCF with all electrons, though each metal had only two or three gases. No larger cell was tried, and no second code has repeated a film.", "lab_check": "Against hydroxyls' measured O 1s shifts in eight crystalline hydroxides and oxyhydroxides, r²SCAN's were 14% (0.16 eV) off on average, mostly too small, which passes our bar of 25%. LAK's and HSE06's were 12% off. In amorphous InGaZnO₄, ZnGa₂O₄ and ZnAl₂O₄, seven separations of O 1s from a metal's line, less the same in that metal's own oxide, were 92% (0.23 eV) off in r²SCAN, which misses that bar, though the sources themselves scatter by 0.1 to 0.3 eV. The shifts of metal–metal bonds in GaSe and InSe had the right sign and were 33% too small, but are too few for a test. No shift at a vacancy or a hydride was checked.", "series": "XPS shifts: perfect cells of amorphous InGaZnO₄ (cooled at 3 K/ps)", "cell": {"name": "cell 4", "atoms": "In24 Ga24 Zn24 O96", "side_Å": 12.76, "film's_density_g/cm³": 5.88}, "atoms": [{"line": "In 3d of atom 15", "neighbours": "O at 2.09, 2.14, 2.19, 2.22, 2.36 and 2.52 Å; nearest metal Ga at 3.25 Å", "initial-state_shift_in_r²SCAN_eV": 0.19, "shift_with_the_hole_eV": {"r²SCAN": 0.14, "LAK": 0.14, "HSE06": 0.15}}, {"line": "In 3d of atom 21", "neighbours": "O at 2.05, 2.15, 2.16, 2.21, 2.22 and 2.25 Å; nearest metal Ga at 3.01 Å", "initial-state_shift_in_r²SCAN_eV": -0.12, "shift_with_the_hole_eV": {"r²SCAN": -0.07, "LAK": -0.07, "HSE06": -0.08}}, {"line": "Ga 2p of atom 33", "neighbours": "O at 1.82, 1.83, 1.88 and 1.88 Å; nearest metal Ga at 3.00 Å", "initial-state_shift_in_r²SCAN_eV": 0.06, "shift_with_the_hole_eV": {"r²SCAN": 0.08, "LAK": 0.06, "HSE06": 0.07}}, {"line": "Ga 2p of atom 46", "neighbours": "O at 1.87, 1.93, 1.98, 1.99 and 2.07 Å; nearest metal Ga at 2.90 Å", "initial-state_shift_in_r²SCAN_eV": 0.41, "shift_with_the_hole_eV": {"r²SCAN": 0.39, "LAK": 0.41, "HSE06": 0.4}}, {"line": "Zn 2p of atom 65", "neighbours": "O at 1.97, 2.00, 2.03 and 2.06 Å; nearest metal Zn at 2.78 Å", "initial-state_shift_in_r²SCAN_eV": 0.26, "shift_with_the_hole_eV": {"r²SCAN": 0.3, "LAK": 0.3, "HSE06": 0.3}}, {"line": "Zn 2p of atom 69", "neighbours": "O at 1.94, 1.95, 2.03 and 2.09 Å; nearest metal Zn at 2.67 Å", "initial-state_shift_in_r²SCAN_eV": 0.31, "shift_with_the_hole_eV": {"r²SCAN": 0.27, "LAK": 0.26, "HSE06": 0.26}}, {"line": "O 1s of atom 78", "neighbours_(and_how_many_O_each_metal_has)": "Zn at 1.92 Å (4 O), Zn at 1.94 Å (4 O), Zn at 2.12 Å (4 O), In at 2.12 Å (5 O)", "initial-state_shift_in_r²SCAN_eV": 0.33, "shift_with_the_hole_eV": {"r²SCAN": 0.19, "LAK": 0.17, "HSE06": 0.19}}, {"line": "O 1s of atom 109", "neighbours_(and_how_many_O_each_metal_has)": "Ga at 1.94 Å (5 O), In at 2.08 Å (5 O), In at 2.20 Å (6 O), In at 2.24 Å (6 O)", "initial-state_shift_in_r²SCAN_eV": 0.3, "shift_with_the_hole_eV": {"r²SCAN": 0.2, "LAK": 0.21, "HSE06": 0.23}}, {"line": "O 1s of atom 123", "neighbours_(and_how_many_O_each_metal_has)": "Zn at 2.14 Å (4 O), In at 2.28 Å (6 O), In at 2.30 Å (6 O), In at 2.33 Å (6 O), In at 2.42 Å (6 O)", "initial-state_shift_in_r²SCAN_eV": 0.07, "shift_with_the_hole_eV": {"r²SCAN": -0.36, "LAK": -0.37, "HSE06": -0.35}}, {"line": "O 1s of atom 131", "neighbours_(and_how_many_O_each_metal_has)": "Ga at 1.81 Å (4 O), Ga at 1.84 Å (4 O), Zn at 1.92 Å (4 O)", "initial-state_shift_in_r²SCAN_eV": -0.18, "shift_with_the_hole_eV": {"r²SCAN": 0.13, "LAK": 0.11, "HSE06": 0.12}}, {"line": "O 1s of atom 137", "neighbours_(and_how_many_O_each_metal_has)": "Ga at 1.81 Å (4 O), Ga at 1.85 Å (4 O), Zn at 1.95 Å (4 O)", "initial-state_shift_in_r²SCAN_eV": -0.39, "shift_with_the_hole_eV": {"r²SCAN": -0.11, "LAK": -0.11, "HSE06": -0.12}}, {"line": "O 1s of atom 145", "neighbours_(and_how_many_O_each_metal_has)": "Ga at 1.89 Å (5 O), In at 2.17 Å (6 O), In at 2.24 Å (6 O), In at 2.36 Å (6 O)", "initial-state_shift_in_r²SCAN_eV": 0.19, "shift_with_the_hole_eV": {"r²SCAN": 0.05, "LAK": 0.07, "HSE06": 0.06}}, {"line": "O 1s of atom 151", "neighbours_(and_how_many_O_each_metal_has)": "Ga at 1.84 Å (4 O), Ga at 1.87 Å (4 O), Zn at 1.97 Å (4 O)", "initial-state_shift_in_r²SCAN_eV": 0.45, "shift_with_the_hole_eV": {"r²SCAN": 0.59, "LAK": 0.61, "HSE06": 0.59}}, {"line": "O 1s of atom 156", "neighbours_(and_how_many_O_each_metal_has)": "Ga at 1.83 Å (4 O), Ga at 1.93 Å (5 O), Zn at 2.04 Å (4 O)", "initial-state_shift_in_r²SCAN_eV": -0.32, "shift_with_the_hole_eV": {"r²SCAN": -0.25, "LAK": -0.25, "HSE06": -0.27}}], "initial-state_shifts_of_all_its_atoms_in_r²SCAN_eV": {"In": {"atoms": 24, "standard_deviation": 0.28, "least": -0.49, "most": 0.5, "mean_by_neighbours,_where_three_or_more_have_them": {"the 4 with 5 O": 0.18, "the 20 with 6 O": -0.04}}, "Ga": {"atoms": 24, "standard_deviation": 0.23, "least": -0.66, "most": 0.41, "mean_by_neighbours,_where_three_or_more_have_them": {"the 17 with 4 O": -0.07, "the 7 with 5 O": 0.17}}, "Zn": {"atoms": 24, "standard_deviation": 0.28, "least": -0.62, "most": 0.39, "mean_by_neighbours,_where_three_or_more_have_them": {"the 22 with 4 O": 0.01}}, "O": {"atoms": 96, "standard_deviation": 0.34, "least": -0.72, "most": 0.93, "mean_by_neighbours,_where_three_or_more_have_them": {"the 10 with Ga2Zn": -0.04, "the 6 with GaZn2": -0.17, "the 3 with GaZn3": 0.24, "the 8 with In2Ga": -0.17, "the 4 with In2Ga2": 0.21, "the 14 with In2GaZn": 0.09, "the 4 with In2Zn": -0.4, "the 4 with In2Zn2": -0.03, "the 3 with In3": -0.63, "the 4 with In3Ga": 0.31, "the 5 with In3Zn": 0.07, "the 4 with InGa2": -0.16, "the 4 with InGa2Zn": 0.17, "the 8 with InGaZn": -0.34, "the 3 with InGaZn2": 0.29, "the 4 with InZn3": 0.17}}}, "mean_binding_energy_of_O_1s_less_a_metal_line's,_less_the_same_in_its_crystalline_oxide_eV": {"In 3d, against In₂O₃": {"r²SCAN": 0.2, "LAK": 0.18, "HSE06": 0.18}, "Ga 2p, against β-Ga₂O₃": {"r²SCAN": -0.19, "LAK": -0.21, "HSE06": -0.2}, "Zn 2p, against ZnO": {"r²SCAN": -0.38, "LAK": -0.39, "HSE06": -0.34}}, "mean_seconds_for_one_hole_on_16_vCPUs,_with_the_last_two_starting_from_r²SCAN's_orbitals": {"the start in PBEsol": 280, "r²SCAN": 425, "LAK": 446, "HSE06": 2489}, "run_times": ["r²SCAN ground state, with core levels and field gradients, in VASP (168 atoms): 926 s on 16 vCPUs (AMD EPYC).", "single points with a core hole in r²SCAN, then LAK, then HSE06, in VASP, 14 runs (168 atoms): 2,286 to 5,770 s each on 16 vCPUs (AMD EPYC, Intel Xeon).", "LAK ground state, with core levels and field gradients, in VASP (168 atoms): 609 s on 16 vCPUs (Intel Xeon).", "HSE06 ground state, with core levels and field gradients, in VASP (168 atoms): 4,512 s on 16 vCPUs (AMD EPYC)."]}